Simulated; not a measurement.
{"material": "HfSi on InAlAs₂(110)", "family": "semiconductors under one contact", "design": {"semiconductor": "InAlAs2", "face": "(110)", "contact": "HfSi"}, "name": "HfSi on InAlAs₂(110)", "semiconductor": "InAlAs2", "semiconductor_face": "(110)", "contact": "HfSi", "contact_structure": "FeB type", "contact_space_group": "Pnma", "spin": "none, so any magnetic order is left out", "terminating_element": null, "segregated_element": null, "method": "Periodic cells of alternating semiconductor and contact, each with two interfaces and its own orientation of the contact, which takes the strain. The learned potential PET-MAD chose each cell's endings and arrangement. Our DFT code then relaxed all but the semiconductor's middle in r²SCAN (PAW, 480 eV). A barrier joins r²SCAN's Fermi level to the bulk's HSE06 band edges through the electrostatic potential in that middle, with spin–orbit coupling in the valence edge. It and the interface energy are means of the cell's two interfaces. The interface energy is against the bulk semiconductor and the strained contact, whose strain energy is the learned potential's, at the chemical potentials given, which are in the middle of any range that is left free, and against the pure element for any added atoms. That with no reservoir has each cell at the potentials that favour it least, of those that the two crystals allow with the difference between the two mixed elements held as given. A relaxation has settled once its forces are under 0.12 eV/Å and the next step promises under 0.03 eV, or once they are under 0.35 eV/Å and two steps have gained under 0.03 eV.", "check_against_measurements": {"summary": "The calculated electron barriers were compared with 84 published values, for cleanly laid metals and a few silicides on 16 semiconductors, and their difference between two semiconductors under one contact was 0.42 eV off (root mean square), or 0.38 eV without two partly finished cases. Diamond, SiC, GaN and ZnO were then set aside, as their barriers had been 0.6 to 1.2 eV off in separate checks of changing the contact, and on the other eleven it was 0.30 eV off, against 0.58 eV for predicting none, with barriers that were 0.16 eV too low on average, and nearly 0.4 eV on ZnS, ZnTe and CdTe. The difference between two contacts on one III–V crystal was worse than predicting none, and so was that between two nitrides or other such compounds on Si or Ge. On Ge, counting a later comparison, six of the seven contacts that were calculated under 0.35 eV measure 0.49 to 0.60. The ordered alloys, InAs, GaSb, AlSb, AlP, BP, BAs, BeTe, CdSe, the polar faces of CdS, compound contacts on any of these but Si and Ge, hole barriers, interface energies and the effect of changing the face are unchecked.", "properties": {"electron barrier": {"bar": "missed, with an error in a change of 0.42 eV, against a bar of 0.40 and 1.50 for predicting no change, once two partly finished cases are counted", "least_change_taken_as_resolved": "0.45 eV"}}, "failed": {"a barrier's change between two contacts on one III–V crystal": "an error in a change of 0.22 eV, against a bar of 0.40 and 0.17 for predicting no change", "a barrier's change between two nitrides or other such compounds on Si or Ge": "an error in a change of 0.36 eV, against a bar of 0.40 and 0.26 for predicting no change"}}, "notes": ["arsenic's chemical potential is against its layers as r²SCAN relaxed them, which lie much further apart than in grey arsenic", "every interface is clean and at 0 K; the search lets the outer 3 to 4 Å of each crystal mix, which for a reactive metal can take up most or all of the contact, as that may be only 11 Å thick", "the search is short and can miss the lowest arrangement, and the barriers have no image lowering or band bending", "the k-mesh is shifted to leave out the zone's centre, so states at a band's very edge aren't sampled; a negative barrier means that the Fermi level lies in the band, and its size is rough", "VASP supplied the band edges' small steps from the k-mesh to the true extrema, and the spin–orbit shift", "the two mixed elements' chemical potentials differ as the energies of formation of InAs and AlAs do, or as nearly as the contact allows", "InAlAs₂ is an ordered crystal, which stands for the alloy with equal parts"], "caution": "Some of these results are doubtful; see the notes after them.", "electron_barrier_eV": 0.42, "hole_barrier_eV": 0.94, "hse06_band_gap_eV": 1.36, "interface_energy_J_per_m2": 1.07, "interface_energy_with_no_reservoir_J_per_m2": 1.7, "values_are": "means over the cells", "cells_without_a_result": 0, "barrier_standard_error_eV": 0.1, "barrier_standard_error_is": "from the 0.14 eV by which such a contact's cells usually scatter", "chemical_potentials_against_the_elements_eV": {"In": -0.37, "Al": -0.85, "As": -0.37, "Hf": -0.86, "Si": -0.86}, "cells": [{"contact_face": "(100)", "contact_strains_percent": [-2.5, -4.4], "area_angstrom2": 73.6, "formula": "Al18As45Hf32In20Si24", "electron_barrier_eV": 0.43, "hole_barrier_eV": 0.93, "interface_energy_J_per_m2": 0.92, "rough_electron_barriers_at_the_semiconductors_upper_and_lower_faces_from_the_field_in_its_middle_eV": [0.28, 0.58], "k_mesh": [4, 4, 1], "largest_force_eV_per_angstrom": 0.114, "relaxation_settled": true, "thickest_mixed_layer_angstrom": 0.0, "contact_atoms": 56, "contact_atoms_over_3.6_angstrom_from_the_semiconductors": 40, "structure_from_the_learned_potential": {"lattice_angstrom": [[4.156, 5.901, 0.0], [-8.311, 5.901, 0.0], [-1.072, -0.979, 41.398]], "species": ["Si", "Si", "Si", "Si", "Si", "Si", "Si", "Si", "Hf", "Hf", "Hf", "Hf", "Hf", "Hf", "Hf", "Hf", "As", "As", "As", "In", "In", "As", "As", "Al", "As", "Al", "As", "Al", "As", "As", "As", "In", "As", "In", "In", "Al", "Al", "Al", "As", "As", "As", "As", "As", "As", "In", "In", "In", "Al", "As", "Al", "As", "Al", "As", "As", "As", "As", "In", "In", "In", "Al", "As", "Al", "As", "Al", "As", "As", "As", "As", "In", "In", "In", "Al", "As", "Al", "As", "Al", "As", "As", "As", "As", "In", "In", "In", "Al", "Al", "As", "As", "As", "Al", "As", "In", "In", "As", "In", "As", "As", "As", "As", "As", "Hf", "Hf", "Hf", "Hf", "Hf", "Hf", "Hf", "Hf", "Si", "Si", "Si", "Si", "Si", "Si", "Si", "Si", "Hf", "Hf", "Hf", "Hf", "Hf", "Hf", "Hf", "Hf", "Si", "Si", "Si", "Si", "Si", "Si", "Si", "Si", "Hf", "Hf", "Hf", "Hf", "Hf", "Hf", "Hf", "Hf"], "cartesian_positions_angstrom": [[1.197, 3.017, -17.925], [-3.001, 5.966, -17.918], [-0.822, 8.955, -17.894], [3.334, 5.966, -17.883], [1.132, 5.32, -17.371], [-3.026, 8.31, -17.315], [-1.038, 2.326, -17.301], [-5.168, 5.342, -17.248], [-0.916, 6.674, -16.553], [-5.065, 9.686, -16.374], [-7.115, 6.81, -16.305], [-2.958, 3.827, -16.246], [0.091, 3.83, -15.506], [-3.959, 6.839, -15.354], [2.092, 6.659, -15.272], [-1.917, 9.703, -15.219], [-0.087, 7.894, -14.454], [-4.041, 11.3, -14.256], [-4.191, 4.93, -13.565], [-6.065, 8.279, -13.61], [-1.914, 3.393, -13.335], [0.835, 4.718, -13.243], [-3.274, 8.562, -13.256], [-4.164, 11.765, -11.634], [-2.111, 7.174, -11.5], [0.155, 6.101, -11.359], [-1.919, 1.562, -11.414], [-4.125, 5.789, -11.254], [-6.23, 7.082, -11.316], [-4.186, 10.433, -9.492], [0.056, 4.675, -9.326], [-2.128, 8.792, -9.413], [-4.163, 4.44, -9.245], [-6.264, 8.854, -9.366], [-1.97, 3.023, -9.248], [-4.144, 11.753, -7.328], [-4.169, 5.9, -7.251], [0.009, 5.947, -7.229], [-6.25, 7.244, -7.287], [-2.097, 7.251, -7.281], [2.122, 7.238, -7.256], [-4.156, 4.554, -5.194], [-4.156, 10.455, -5.194], [0.0, 4.554, -5.194], [-2.078, 8.852, -5.194], [2.078, 2.951, -5.194], [-2.078, 2.951, -5.194], [-4.156, 5.901, -3.117], [-2.078, 7.249, -3.117], [4.156, 5.901, -3.117], [-6.233, 7.249, -3.117], [0.0, 5.901, -3.117], [2.078, 7.249, -3.117], [-4.156, 4.554, -1.039], [-4.156, 10.455, -1.039], [0.0, 4.554, -1.039], [-2.078, 8.852, -1.039], [2.078, 2.951, -1.039], [-2.078, 2.951, -1.039], [-4.156, 5.901, 1.039], [-2.078, 7.249, 1.039], [4.156, 5.901, 1.039], [-6.233, 7.249, 1.039], [0.0, 5.901, 1.039], [2.078, 7.249, 1.039], [-4.156, 4.554, 3.117], [-4.156, 10.455, 3.117], [0.0, 4.554, 3.117], [-2.078, 8.852, 3.117], [-6.233, 8.852, 3.117], [-2.078, 2.951, 3.117], [-4.156, 5.901, 5.194], [-2.078, 7.249, 5.194], [4.156, 5.901, 5.194], [-6.233, 7.249, 5.194], [0.0, 5.901, 5.194], [2.078, 7.249, 5.194], [-0.016, 4.504, 7.243], [-4.113, 10.474, 7.265], [-4.186, 4.578, 7.36], [-6.195, 8.9, 7.207], [-2.135, 2.962, 7.233], [-2.062, 8.824, 7.304], [-4.087, 11.938, 9.247], [-0.031, 5.842, 9.292], [2.031, 7.18, 9.275], [-6.185, 7.351, 9.314], [-2.069, 7.18, 9.389], [-4.204, 5.882, 9.509], [-3.76, 10.392, 11.088], [-2.379, 3.039, 11.14], [-6.008, 9.06, 11.258], [-0.064, 4.344, 11.317], [-2.104, 8.309, 11.753], [-4.124, 4.879, 11.811], [-3.168, 10.965, 13.435], [1.186, 7.899, 13.494], [-0.903, 5.09, 13.516], [-5.168, 7.979, 13.499], [-3.079, 6.465, 14.137], [-0.94, 9.514, 14.198], [1.114, 3.557, 14.45], [3.194, 6.514, 14.49], [-6.206, 6.526, 15.421], [-1.988, 3.558, 15.44], [-4.135, 9.484, 15.441], [0.1, 6.527, 15.464], [-1.953, 7.937, 16.171], [-4.007, 5.001, 16.208], [0.15, 2.051, 16.36], [2.209, 4.989, 16.362], [-2.029, 10.216, 16.893], [-4.118, 7.268, 16.902], [0.034, 4.334, 16.981], [2.124, 7.286, 16.99], [0.082, 8.725, 17.887], [-4.047, 11.658, 17.918], [-1.994, 5.775, 17.891], [-6.128, 8.705, 17.925], [-5.096, 5.76, 18.899], [-0.935, 2.812, 18.955], [-3.017, 8.711, 18.897], [1.141, 5.76, 18.954], [-3.1, 4.345, 19.901], [-7.24, 7.286, 19.926], [-1.024, 7.289, 19.894], [-5.158, 10.234, 19.918], [-2.963, 10.893, 20.495], [1.171, 7.951, 20.493], [-5.034, 7.935, 20.501], [-0.902, 4.991, 20.5], [-0.977, 9.467, 21.475], [3.179, 6.512, 21.488], [-3.037, 6.52, 21.5], [1.126, 3.57, 21.491], [-6.162, 6.523, 22.508], [-2.023, 3.553, 22.497], [-4.066, 9.481, 22.502], [0.072, 6.516, 22.478]]}, "structure_relaxed_in_r2scan": {"lattice_angstrom": [[4.156, 5.901, 0.0], [-8.311, 5.901, 0.0], [-1.112, -0.976, 41.373]], "species": ["Si", "Si", "Si", "Si", "Si", "Si", "Si", "Si", "Hf", "Hf", "Hf", "Hf", "Hf", "Hf", "Hf", "Hf", "As", "As", "As", "In", "In", "As", "As", "Al", "As", "Al", "As", "Al", "As", "As", "As", "In", "As", "In", "In", "Al", "Al", "Al", "As", "As", "As", "As", "As", "As", "In", "In", "In", "Al", "As", "Al", "As", "Al", "As", "As", "As", "As", "In", "In", "In", "Al", "As", "Al", "As", "Al", "As", "As", "As", "As", "In", "In", "In", "Al", "As", "Al", "As", "Al", "As", "As", "As", "As", "In", "In", "In", "Al", "Al", "As", "As", "As", "Al", "As", "In", "In", "As", "In", "As", "As", "As", "As", "As", "Hf", "Hf", "Hf", "Hf", "Hf", "Hf", "Hf", "Hf", "Si", "Si", "Si", "Si", "Si", "Si", "Si", "Si", "Hf", "Hf", "Hf", "Hf", "Hf", "Hf", "Hf", "Hf", "Si", "Si", "Si", "Si", "Si", "Si", "Si", "Si", "Hf", "Hf", "Hf", "Hf", "Hf", "Hf", "Hf", "Hf"], "cartesian_positions_angstrom": [[1.231, 3.019, -17.927], [-2.957, 5.943, -17.905], [-0.79, 8.951, -17.9], [3.361, 5.967, -17.898], [1.147, 5.316, -17.393], [-3.0, 8.307, -17.31], [-1.012, 2.336, -17.285], [-5.152, 5.351, -17.214], [-0.879, 6.703, -16.563], [-5.051, 9.696, -16.375], [-7.117, 6.821, -16.311], [-2.955, 3.814, -16.182], [0.091, 3.899, -15.508], [-3.903, 6.814, -15.357], [2.081, 6.644, -15.299], [-1.926, 9.675, -15.221], [-0.105, 7.82, -14.384], [-4.042, 11.321, -14.256], [-4.192, 4.873, -13.569], [-6.094, 8.267, -13.684], [-1.877, 3.41, -13.35], [0.863, 4.712, -13.21], [-3.299, 8.462, -13.274], [-4.193, 11.79, -11.653], [-2.132, 7.171, -11.448], [0.132, 6.105, -11.363], [-1.951, 1.581, -11.417], [-4.163, 5.8, -11.272], [-6.263, 7.095, -11.357], [-4.2, 10.449, -9.497], [0.058, 4.678, -9.319], [-2.147, 8.809, -9.4], [-4.181, 4.449, -9.25], [-6.269, 8.85, -9.396], [-1.981, 3.042, -9.259], [-4.151, 11.766, -7.334], [-4.174, 5.904, -7.26], [0.009, 5.951, -7.236], [-6.25, 7.257, -7.293], [-2.1, 7.258, -7.274], [2.115, 7.256, -7.257], [-4.156, 4.554, -5.194], [-4.156, 10.455, -5.194], [0.0, 4.554, -5.194], [-2.078, 8.852, -5.194], [2.078, 2.951, -5.194], [-2.078, 2.951, -5.194], [-4.156, 5.901, -3.117], [-2.078, 7.249, -3.117], [4.156, 5.901, -3.117], [-6.233, 7.249, -3.117], [0.0, 5.901, -3.117], [2.078, 7.249, -3.117], [-4.156, 4.554, -1.039], [-4.156, 10.455, -1.039], [0.0, 4.554, -1.039], [-2.078, 8.852, -1.039], [2.078, 2.951, -1.039], [-2.078, 2.951, -1.039], [-4.156, 5.901, 1.039], [-2.078, 7.249, 1.039], [4.156, 5.901, 1.039], [-6.233, 7.249, 1.039], [0.0, 5.901, 1.039], [2.078, 7.249, 1.039], [-4.156, 4.554, 3.117], [-4.156, 10.455, 3.117], [0.0, 4.554, 3.117], [-2.078, 8.852, 3.117], [-6.233, 8.852, 3.117], [-2.078, 2.951, 3.117], [-4.156, 5.901, 5.194], [-2.078, 7.249, 5.194], [4.156, 5.901, 5.194], [-6.233, 7.249, 5.194], [0.0, 5.901, 5.194], [2.078, 7.249, 5.194], [-0.001, 4.509, 7.241], [-4.107, 10.488, 7.269], [-4.172, 4.575, 7.337], [-6.183, 8.9, 7.215], [-2.118, 2.956, 7.247], [-2.058, 8.829, 7.307], [-4.086, 11.943, 9.274], [-0.012, 5.845, 9.301], [2.043, 7.198, 9.291], [-6.168, 7.34, 9.298], [-2.058, 7.174, 9.359], [-4.18, 5.871, 9.498], [-3.732, 10.369, 11.082], [-2.356, 3.068, 11.163], [-5.967, 9.046, 11.244], [-0.031, 4.334, 11.323], [-2.071, 8.242, 11.768], [-4.114, 4.904, 11.797], [-3.158, 10.942, 13.435], [1.221, 7.886, 13.502], [-0.88, 5.075, 13.533], [-5.184, 7.967, 13.491], [-3.08, 6.447, 14.17], [-0.94, 9.511, 14.219], [1.109, 3.555, 14.501], [3.223, 6.5, 14.538], [-6.221, 6.527, 15.444], [-1.993, 3.556, 15.468], [-4.142, 9.475, 15.454], [0.102, 6.535, 15.49], [-1.961, 7.943, 16.182], [-4.025, 4.999, 16.218], [0.135, 2.056, 16.394], [2.201, 4.997, 16.392], [-2.045, 10.216, 16.914], [-4.126, 7.267, 16.919], [0.025, 4.342, 17.004], [2.115, 7.292, 17.011], [0.06, 8.728, 17.875], [-4.06, 11.663, 17.917], [-2.013, 5.779, 17.875], [-6.135, 8.71, 17.92], [-5.118, 5.778, 18.915], [-0.96, 2.827, 18.97], [-3.047, 8.723, 18.915], [1.116, 5.778, 18.973], [-3.12, 4.353, 19.878], [-7.26, 7.298, 19.909], [-1.048, 7.298, 19.878], [-5.18, 10.245, 19.908], [-2.965, 10.892, 20.5], [1.169, 7.947, 20.498], [-5.036, 7.93, 20.514], [-0.905, 4.989, 20.5], [-0.979, 9.464, 21.455], [3.182, 6.515, 21.467], [-3.041, 6.501, 21.488], [1.124, 3.569, 21.465], [-6.164, 6.51, 22.504], [-2.029, 3.551, 22.471], [-4.064, 9.484, 22.506], [0.06, 6.512, 22.465]]}}, {"contact_face": "(010)", "contact_strains_percent": [5.1, -2.5], "area_angstrom2": 73.6, "formula": "Al18As39Hf28In18Si27", "electron_barrier_eV": 0.42, "hole_barrier_eV": 0.94, "interface_energy_J_per_m2": 1.23, "k_mesh": [4, 4, 1], "largest_force_eV_per_angstrom": 0.098, "relaxation_settled": true, "thickest_mixed_layer_angstrom": 0.0, "contact_atoms": 55, "contact_atoms_over_3.6_angstrom_from_the_semiconductors": 36, "structure_from_the_learned_potential": {"lattice_angstrom": [[4.156, 5.901, 0.0], [-8.311, 5.901, 0.0], [-2.34, 5.559, 38.981]], "species": ["Si", "Hf", "Si", "Hf", "Si", "Si", "Hf", "Hf", "Hf", "Hf", "Hf", "Si", "Hf", "Si", "As", "Si", "As", "In", "As", "As", "In", "In", "Al", "As", "Al", "As", "Al", "As", "As", "As", "As", "In", "In", "In", "Al", "Al", "Al", "As", "As", "As", "As", "As", "As", "In", "In", "In", "Al", "As", "Al", "As", "Al", "As", "As", "As", "As", "In", "In", "In", "Al", "As", "Al", "As", "Al", "As", "As", "As", "As", "In", "In", "In", "Al", "As", "Al", "As", "Al", "As", "As", "As", "As", "In", "In", "In", "Al", "Al", "Al", "As", "As", "As", "As", "As", "Si", "Si", "Si", "Hf", "Hf", "Hf", "Hf", "Si", "Hf", "Hf", "Si", "Si", "Si", "Hf", "Si", "Hf", "Hf", "Hf", "Hf", "Hf", "Si", "Si", "Si", "Si", "Hf", "Hf", "Hf", "Hf", "Si", "Si", "Si", "Si", "Hf", "Hf", "Hf", "Hf", "Si", "Si", "Si", "Si"], "cartesian_positions_angstrom": [[2.481, 4.154, -17.829], [-6.238, 7.11, -17.814], [-0.486, 1.823, -17.79], [-3.088, 9.371, -17.782], [-1.667, 7.118, -17.766], [-4.641, 4.808, -17.774], [1.046, 6.363, -17.741], [-2.026, 4.212, -17.736], [0.552, 3.552, -16.024], [3.747, 5.667, -16.014], [-0.383, 8.724, -15.974], [-6.093, 5.148, -15.935], [-3.533, 6.434, -15.916], [-1.902, 2.081, -15.896], [-5.095, 8.65, -15.819], [-0.837, 5.917, -15.788], [-4.115, 4.722, -13.785], [-2.352, 8.633, -13.76], [0.004, 4.583, -13.556], [-4.021, 10.745, -13.438], [-2.122, 2.984, -13.413], [-6.026, 9.1, -13.215], [-4.135, 5.812, -11.496], [-2.098, 7.227, -11.495], [-0.02, 5.908, -11.429], [2.062, 7.243, -11.398], [-4.106, 11.902, -11.337], [-6.146, 7.265, -11.385], [-4.182, 4.526, -9.386], [0.006, 4.538, -9.367], [-4.11, 10.479, -9.325], [-2.087, 8.801, -9.379], [-2.092, 2.96, -9.321], [-6.186, 8.889, -9.305], [-4.158, 5.884, -7.284], [-0.001, 5.893, -7.272], [-4.144, 11.811, -7.248], [-2.082, 7.234, -7.282], [2.079, 7.24, -7.271], [-6.221, 7.25, -7.27], [-4.156, 4.554, -5.194], [-4.156, 10.455, -5.194], [0.0, 4.554, -5.194], [-2.078, 8.852, -5.194], [2.078, 2.951, -5.194], [-2.078, 2.951, -5.194], [-4.156, 5.901, -3.117], [-2.078, 7.249, -3.117], [4.156, 5.901, -3.117], [-6.233, 7.249, -3.117], [0.0, 5.901, -3.117], [2.078, 7.249, -3.117], [-4.156, 4.554, -1.039], [-4.156, 10.455, -1.039], [0.0, 4.554, -1.039], [-2.078, 8.852, -1.039], [2.078, 2.951, -1.039], [-2.078, 2.951, -1.039], [-4.156, 5.901, 1.039], [-2.078, 7.249, 1.039], [4.156, 5.901, 1.039], [-6.233, 7.249, 1.039], [0.0, 5.901, 1.039], [2.078, 7.249, 1.039], [-4.156, 4.554, 3.117], [-4.156, 10.455, 3.117], [0.0, 4.554, 3.117], [-2.078, 8.852, 3.117], [-6.233, 8.852, 3.117], [-2.078, 2.951, 3.117], [-4.156, 5.901, 5.194], [-2.078, 7.249, 5.194], [4.156, 5.901, 5.194], [-6.233, 7.249, 5.194], [0.0, 5.901, 5.194], [2.078, 7.249, 5.194], [-4.133, 10.359, 7.19], [-4.16, 4.598, 7.224], [-0.015, 4.541, 7.317], [-6.262, 8.833, 7.283], [-2.101, 2.954, 7.318], [-2.026, 8.784, 7.34], [-4.09, 11.775, 9.158], [-4.114, 6.084, 9.242], [0.023, 5.808, 9.429], [2.131, 7.16, 9.454], [-6.277, 7.328, 9.457], [-1.958, 7.293, 9.66], [-4.058, 3.836, 10.258], [-4.441, 9.817, 10.854], [-0.07, 4.759, 11.817], [-7.235, 5.579, 11.946], [-3.118, 2.55, 11.972], [-1.825, 9.002, 11.951], [2.417, 6.107, 11.934], [-2.719, 5.435, 11.976], [1.463, 2.454, 11.989], [-4.324, 7.533, 12.036], [-0.247, 6.802, 13.777], [-1.245, 3.135, 13.78], [0.142, 0.85, 13.79], [-4.012, 3.801, 13.806], [1.317, 4.468, 13.802], [-4.413, 9.735, 13.841], [-2.845, 7.403, 13.857], [-5.446, 6.02, 13.903], [-2.766, 5.398, 15.679], [1.374, 2.451, 15.658], [-1.76, 9.1, 15.686], [2.398, 6.162, 15.651], [-4.348, 7.747, 15.7], [-0.181, 4.806, 15.648], [-7.368, 5.44, 15.684], [-3.185, 2.505, 15.639], [-4.416, 9.752, 17.528], [-0.254, 6.802, 17.497], [-5.443, 6.041, 17.519], [-1.278, 3.099, 17.488], [-4.002, 3.796, 17.5], [0.15, 0.857, 17.511], [-2.848, 7.406, 17.521], [1.315, 4.459, 17.494], [-2.775, 5.394, 19.332], [1.38, 2.455, 19.348], [-1.753, 9.107, 19.349], [2.403, 6.153, 19.348], [-4.348, 7.742, 19.371], [-0.179, 4.783, 19.329], [-7.35, 5.458, 19.367], [-3.178, 2.493, 19.344]]}, "structure_relaxed_in_r2scan": {"lattice_angstrom": [[4.156, 5.901, 0.0], [-8.311, 5.901, 0.0], [-2.316, 5.569, 39.073]], "species": ["Si", "Hf", "Si", "Hf", "Si", "Si", "Hf", "Hf", "Hf", "Hf", "Hf", "Si", "Hf", "Si", "As", "Si", "As", "In", "As", "As", "In", "In", "Al", "As", "Al", "As", "Al", "As", "As", "As", "As", "In", "In", "In", "Al", "Al", "Al", "As", "As", "As", "As", "As", "As", "In", "In", "In", "Al", "As", "Al", "As", "Al", "As", "As", "As", "As", "In", "In", "In", "Al", "As", "Al", "As", "Al", "As", "As", "As", "As", "In", "In", "In", "Al", "As", "Al", "As", "Al", "As", "As", "As", "As", "In", "In", "In", "Al", "Al", "Al", "As", "As", "As", "As", "As", "Si", "Si", "Si", "Hf", "Hf", "Hf", "Hf", "Si", "Hf", "Hf", "Si", "Si", "Si", "Hf", "Si", "Hf", "Hf", "Hf", "Hf", "Hf", "Si", "Si", "Si", "Si", "Hf", "Hf", "Hf", "Hf", "Si", "Si", "Si", "Si", "Hf", "Hf", "Hf", "Hf", "Si", "Si", "Si", "Si"], "cartesian_positions_angstrom": [[2.453, 4.153, -17.856], [-6.236, 7.118, -17.853], [-0.496, 1.802, -17.812], [-3.099, 9.377, -17.838], [-1.701, 7.094, -17.775], [-4.655, 4.798, -17.801], [1.016, 6.38, -17.79], [-2.041, 4.206, -17.769], [0.547, 3.532, -16.039], [3.724, 5.637, -16.025], [-0.428, 8.717, -15.979], [-6.125, 5.142, -15.995], [-3.566, 6.38, -15.869], [-1.934, 2.064, -15.91], [-5.077, 8.639, -15.833], [-0.852, 5.889, -15.835], [-4.119, 4.694, -13.71], [-2.376, 8.698, -13.75], [0.032, 4.595, -13.556], [-4.071, 10.774, -13.434], [-2.091, 3.0, -13.436], [-6.036, 9.067, -13.212], [-4.089, 5.82, -11.466], [-2.073, 7.25, -11.492], [0.003, 5.92, -11.437], [2.083, 7.26, -11.401], [-4.106, 11.9, -11.328], [-6.131, 7.242, -11.363], [-4.162, 4.537, -9.351], [0.017, 4.552, -9.364], [-4.102, 10.48, -9.313], [-2.069, 8.81, -9.385], [-2.079, 2.965, -9.333], [-6.181, 8.89, -9.319], [-4.152, 5.896, -7.279], [0.005, 5.899, -7.28], [-4.138, 11.816, -7.252], [-2.074, 7.246, -7.275], [2.087, 7.249, -7.268], [-6.218, 7.261, -7.264], [-4.156, 4.554, -5.194], [-4.156, 10.455, -5.194], [0.0, 4.554, -5.194], [-2.078, 8.852, -5.194], [2.078, 2.951, -5.194], [-2.078, 2.951, -5.194], [-4.156, 5.901, -3.117], [-2.078, 7.249, -3.117], [4.156, 5.901, -3.117], [-6.233, 7.249, -3.117], [0.0, 5.901, -3.117], [2.078, 7.249, -3.117], [-4.156, 4.554, -1.039], [-4.156, 10.455, -1.039], [0.0, 4.554, -1.039], [-2.078, 8.852, -1.039], [2.078, 2.951, -1.039], [-2.078, 2.951, -1.039], [-4.156, 5.901, 1.039], [-2.078, 7.249, 1.039], [4.156, 5.901, 1.039], [-6.233, 7.249, 1.039], [0.0, 5.901, 1.039], [2.078, 7.249, 1.039], [-4.156, 4.554, 3.117], [-4.156, 10.455, 3.117], [0.0, 4.554, 3.117], [-2.078, 8.852, 3.117], [-6.233, 8.852, 3.117], [-2.078, 2.951, 3.117], [-4.156, 5.901, 5.194], [-2.078, 7.249, 5.194], [4.156, 5.901, 5.194], [-6.233, 7.249, 5.194], [0.0, 5.901, 5.194], [2.078, 7.249, 5.194], [-4.13, 10.342, 7.176], [-4.152, 4.623, 7.24], [-0.008, 4.542, 7.305], [-6.259, 8.832, 7.285], [-2.1, 2.962, 7.313], [-2.002, 8.799, 7.325], [-4.105, 11.724, 9.186], [-4.143, 6.116, 9.303], [0.011, 5.822, 9.435], [2.141, 7.139, 9.42], [-6.334, 7.309, 9.422], [-1.965, 7.325, 9.586], [-4.002, 3.8, 10.19], [-4.49, 9.732, 10.882], [-0.082, 4.759, 11.805], [-7.216, 5.563, 11.922], [-3.109, 2.541, 11.95], [-1.82, 9.004, 11.892], [2.451, 6.088, 11.898], [-2.737, 5.424, 11.955], [1.451, 2.458, 11.982], [-4.312, 7.518, 11.987], [-0.229, 6.83, 13.765], [-1.259, 3.151, 13.776], [0.142, 0.867, 13.783], [-4.034, 3.81, 13.794], [1.326, 4.453, 13.798], [-4.398, 9.761, 13.82], [-2.834, 7.413, 13.823], [-5.444, 6.056, 13.883], [-2.781, 5.419, 15.671], [1.355, 2.456, 15.669], [-1.75, 9.078, 15.687], [2.412, 6.146, 15.65], [-4.347, 7.765, 15.705], [-0.177, 4.827, 15.647], [-7.342, 5.44, 15.688], [-3.168, 2.512, 15.642], [-4.402, 9.756, 17.547], [-0.227, 6.824, 17.503], [-5.449, 6.068, 17.562], [-1.289, 3.124, 17.5], [-4.006, 3.815, 17.519], [0.138, 0.866, 17.537], [-2.839, 7.41, 17.544], [1.33, 4.457, 17.516], [-2.8, 5.41, 19.391], [1.347, 2.467, 19.406], [-1.744, 9.085, 19.408], [2.403, 6.13, 19.398], [-4.357, 7.764, 19.422], [-0.183, 4.804, 19.352], [-7.344, 5.454, 19.405], [-3.159, 2.494, 19.39]]}}], "notes_on_the_results": {"notes": ["in cells 1 and 2 the two interfaces together are rich in the semiconductor's anions, as the search could choose among a face's endings and add atoms; a real contact with fewer to draw on could have another barrier", "the search could add or remove atoms at the chemical potentials given, as if from a reservoir, and the interface energy includes what that gained; had the two crystals been their only source, with pure elements left over or the alloy's proportions shifted, the same cells would give 1.70 J/m², or less if those elements reacted in turn"]}, "run_times": ["structure search with the learned potential PET-MAD, 3 runs (130 to 191 atoms): 468 to 735 s each on 16 vCPUs (AMD EPYC, Intel Xeon).", "r²SCAN relaxation in our DFT code, 2 runs (130 to 139 atoms): 135 to 256 s each on 16 vCPUs (AMD EPYC).", "r²SCAN single point in our DFT code (139 atoms): 2,176 s on 16 vCPUs (Intel Xeon).", "r²SCAN single point in our DFT code (130 atoms): 296 s on 16 vCPUs (AMD EPYC)."]}